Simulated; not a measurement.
{"formula": "Mo2SeS3", "space_group": "P3m1", "property": "core-level shift in X-ray photoemission", "of": {"line": "S 2p", "reference": "2H-TaS₂, in space group 194"}, "method": {"name": "r²SCAN without spin–orbit coupling, with a core electron taken out of one atom in a supercell of 54 atoms, and the valence electrons relaxed (ΔSCF). Our own script subtracts the reference crystal's result", "program": "VASP 6.6.1, with our DFT code and pydefect 0.10.1 for a charged supercell's images", "known_error": "In our tests on 31 lines of mostly covalent crystals with a gap and no oxygen or halogen, it missed the measured shifts by 0.3 eV on average, usually too high, and by about 0.9 in diamond, AlN and ZnS, while in ionic oxides most shifts were about 1 eV too high."}, "notes": ["The hole leaves the supercell charged. The screening part includes a correction of +0.13 eV for its periodic images, with the electrons' permittivity of 6.1 to 15.1 that our DFT code gives in r²SCAN.", "Counted from the valence band's top, as the known error's measurements of such crystals are too, a shift tells as much of that top as of the atom's charge. Counted from the Fermi level, as most spectra are, the line would lie higher by up to that top's real distance from the conduction band. The top is r²SCAN's, whose error differs between kinds of state, so a small shift between two crystals with unlike tops may be the functional's.", "The sites of S are numbered as the structure lists them, and a value without a site is the mean over its atoms.", "A positive shift is a higher binding energy than the reference's. The initial-state part is from the level's depth in the ground state, and the screening part is positive where the hole is screened less well than in the reference. Satellites, vibrations and surfaces are left out.", "The level's depth is from the crystal's own cell, and the screening part from two runs of the supercell with the same settings, with the hole and without. There the hole's atom is a species of its own, and the others may have softer PAW files.", "The reference was calculated at its measured structure."], "caution": "The crystal's structure or ground state is in some doubt; see the notes after the results.", "structure": {"cell": {"a": 3.205, "c": 12.595}, "sites": [["Mo", "1a", 0, 0, 0], ["Mo", "1b", "1/3", "2/3", 0.4899], ["Se", "1a", 0, 0, 0.6252], ["S", "1a", 0, 0, 0.3682], ["S", "1b", "1/3", "2/3", 0.1228], ["S", "1b", "1/3", "2/3", 0.8773]], "relaxed_in": "r²SCAN+rVV10", "starting_structure": "a calculated one from the Materials Project"}, "values": {"binding_energy_from_the_valence_band_top_eV": 161.82, "binding_energy_shift_eV": 1.01, "initial_state_part_eV": 0.83, "screening_part_eV": 0.17, "binding_energy_from_the_valence_band_top_by_site_eV": {"S1": 161.59, "S2": 161.91, "S3": 161.96}, "binding_energy_shift_by_site_eV": {"S1": 0.78, "S2": 1.1, "S3": 1.15}, "initial_state_part_by_site_eV": {"S1": 0.61, "S2": 0.93, "S3": 0.97}, "screening_part_by_site_eV": {"S1": 0.17, "S2": 0.17, "S3": 0.18}, "counted_from": "the valence band's top", "reference_counted_from": "the Fermi level"}, "ground_state": {"method": "r²SCAN+rVV10", "program": "our DFT code", "energy_above_hull_meV_per_atom": 7, "magnetic_order": "none"}, "notes_on_the_results": {"notes": ["The remaining notes are on the crystal's structure and ground state.", "An estimate puts this formula's other structure higher. It rests on a stored DFT result in our DFT code's r²SCAN, shifted by a fit to the scale of our DFT code's r²SCAN+rVV10. Only the shift depends on a structure that a learned potential relaxed.", "At its size, the gap in r²SCAN+rVV10 is typically 20 to 40% too narrow, by our tests, and can be under half the real one."]}, "run_times": {"this_property": ["Our DFT code, r²SCAN DFPT permittivity and Born charges with their ground state (6 atoms, 363 k-points, further k-points of its own for the field's response): 16 s on 16 vCPUs (AMD EPYC).", "pydefect, image-charge correction: 2 s on 4 vCPUs (AMD EPYC).", "Its runs, timed or not, include those on its reference."]}}